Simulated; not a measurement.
{"formula": "NaPuF4", "space_group": "P4/mmm", "property": "relaxed structure and formation energy", "method": {"name": "r²SCAN", "program": "dft", "known_error": "On compounds of Pa to Cm in our tests, with or without rVV10, it missed over 50 measured formation enthalpies by 0.07 to 0.08 eV per atom and 147 volumes by 2.2% on average."}, "notes": ["A learned potential took the relaxation's first steps, and DFT finished it. No distortion of lower symmetry was looked for, except any that an order of spins or orbitals brings, so the crystal may be unstable against one.", "The hull is built from a list of measured and predicted phases of these elements, in the same method. Most of those were relaxed by a learned potential and then loosely by DFT, which in a few left the potential's cell as it was.", "In our tests the cohesive energies of Th to Cm missed by up to 1 eV per atom.", "The density takes Pu's mass number as 244.", "The formation energy is relative to bcc Na, distorted δ-Pu (not its usual form, antiferromagnetic in r²SCAN, unlike the real metal) and F₂ molecules.", "A partly filled 5f shell has several states in r²SCAN, and a calculation can end in one that is up to 0.1 eV per atom above the lowest, with another gap and another ranking of the magnetic orders.", "The moments on plutonium are the spins alone, without the orbital moment, which opposes the spin and is usually as large or larger. The real moments on plutonium, and their order, may be quite different, or they may vanish. With five 5f electrons plutonium's real moment is about 1 μB at most, and with six it is zero, so a larger spin here doesn't mean a larger real moment.", "Plutonium has no stable isotope, so this crystal is radioactive.", "Its gap is called direct or indirect in the zone of the magnetic cell, which is twice as large as the crystal's primitive cell and folds its bands. r²SCAN puts the filled 5f levels of plutonium too high and the empty ones too low, so the real gap may be much wider than r²SCAN's, as it was by 1.5 to 2 eV in our tests of three dioxides.", "r²SCAN can choose the wrong magnetic order, or give one to a crystal that really has none."], "caution": "Some of these results are doubtful; see the notes after them.", "values": {"formation_energy_eV_per_atom": -3.77, "energy_above_hull_meV_per_atom": 10, "cohesive_energy_eV_per_atom": 5.07, "band_gap_eV": 0.8, "gap_is_direct": true, "least_direct_gap_eV": 0.8, "density_g_per_cm3": 6.6, "volume_Å3_per_atom": 14.39, "magnetic_order": "antiferromagnetic", "kind_of_order_is_decided_in_this_method": true, "net_moment_μB_per_formula_unit": 0.0, "dimensions_of_bonding": 3, "is_polar": false, "nearest_neighbours_Å": {"Pu–F": 2.38, "Na–F": 2.44}, "neighbours": {"Na": "8 F at 2.44 Å [NaF₈ cube]", "Pu": "8 F at 2.38 Å [PuF₈ cube]", "F": "2 Pu at 2.38 Å and 2 Na at 2.44 Å"}, "shortest_distances_of_other_pairs_Å": {"Na–Pu": 3.93, "Na–Na": 3.95, "Pu–Pu": 3.95}, "lowest_mixture_of_other_formulas": [{"formula": "PuF3", "space_group": "P6_3cm", "share_of_atoms": 0.667, "formation_energy_eV_per_atom": -4.194, "structure_is_by_analogy": true}, {"formula": "NaF", "space_group": "Fm-3m", "share_of_atoms": 0.333, "formation_energy_eV_per_atom": -2.951, "structure_is_from": "the Materials Project"}], "energy_above_that_mixture_meV_per_atom": 10}, "structure": {"cell": {"a": 3.946, "c": 5.547}, "sites": [["Na", "1a", 0, 0, 0], ["Pu", "1d", 0.5, 0.5, 0.5], ["F", "4i", 0, 0.5, 0.259]], "relaxed_in": "r²SCAN", "before_relaxation": {"source": "a calculated one from the Alexandria database", "space_group": "P4/mmm", "cell": {"a": 3.967, "c": 5.648}, "sites": [["Na", "1a", 0, 0, 0], ["Pu", "1d", 0.5, 0.5, 0.5], ["F", "4i", 0, 0.5, 0.2621]]}}, "notes_on_the_results": {"notes": ["Through its 8 F, Na shares edges with 4 Na and 8 Pu. Through its 8 F, Pu shares edges with 8 Na and 4 Pu.", "Another structure of this formula, one from Alexandria in space group I4_1/amd, lies 4 meV per atom below the crystal, which counts as a tie, and has nearly the same volume.", "In its magnetic order, a distortion strains the crystal by up to 1.0%, which is averaged out in the structure that is given.", "Its bands and formation energy have no values with spin–orbit coupling, since the further runs for that didn't find the crystal's gap again, even without the coupling. In r²SCAN their gaps are 0.73 eV with it and 0.67 eV without it, on their own k-mesh."]}, "run_times": {"relaxation_and_ground_state": ["The learned potential PET-OMat, first guess at the structure, which DFT may not use (6 atoms): 7 s on 4 vCPUs (Intel Xeon).", "r²SCAN single point, 19 runs (spin-polarised): from 6 s (6 atoms, 256 k-points, light settings) to 74 s (12 atoms, 128 k-points, light settings) on 4 vCPUs, summing to 9.4 min.", "r²SCAN relaxation, 3 runs (spin-polarised, 6 steps): from 27 s (12 atoms, 108 k-points) to 33 s (6 atoms, 490 k-points) on 16 vCPUs, summing to 89 s.", "r²SCAN relaxation (6 atoms, 216 k-points, spin-polarised, 9 steps): 1.7 min on 4 vCPUs (Intel Xeon).", "r²SCAN single point with band energies, 4 runs (12 atoms, 210 k-points, spin-polarised): from 11 s (bands at 36 k-points) to 33 s (bands at 152 k-points) on 16 vCPUs, summing to 72 s.", "r²SCAN single point with band energies (12 atoms, 80 k-points, bands at 12 k-points, spin-polarised): 13 s on 4 vCPUs (AMD EPYC).", "r²SCAN+SOC single point with band energies (12 atoms, 80 k-points, bands at 12 k-points): 59 s on 16 vCPUs (AMD EPYC).", "Together these used 1.7 vCPU-hours."]}}